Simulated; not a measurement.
{"series": "Reduction of Fe(III) with only water's ligands, at a net charge of q, to Fe(II), with a proton for each electron", "what_changes": "the net charge q, by protons", "about": "These values are gathered from the members' own records, and the series may have further members that aren't given here. A pair of members is compared in the methods that have both. The methods disagree on it if two put it in opposite orders, each by more than any stated margin, and it's otherwise too close to tell if one is within that margin. Signs are counted likewise. A percentage is null where the mean size is within the margin. Agreement between methods doesn't show that they're right.", "quantities": [{"quantity": "standard potential against the hydrogen electrode, in V, with 12 outer waters", "methods_and_checks": ["Single points in def2-TZVPD and SMD water, with any CCSD(T) in a local approximation (DLPNO) and near its basis limit, on B3LYP-D4's structures and vibrations of the lowest forms that a learned potential proposed, at 25 °C. Any CCSD(T) has ωB97M-V's outer waters. All methods share their arrangements, which scatter by about 6 kJ/mol a solute, so small differences between members may be chance. Against 76 potentials that were measured, or follow from measured constants, ωB97M-V's values with 12 outer waters were 0.20 V off on average (34% of their mean size), with a mean error of +0.12. The other methods' average misses were: PBE0-D3(BJ) 0.19, r²SCAN-D4 0.31, CCSD(T) 0.08 (on 12). Between like-charged cases that differ only in the ion or the ligand, the 104 changes were off by 35% of their measured mean size, and 96% of the 83 of 0.2 V or more had the right sign. Within one oxidation state, the 46 changes were off by 14% of their measured mean size, and 100% of the 35 of 0.2 V or more had the right sign. The check of ωB97M-V, whose marks were 0.3 V, 50% and 85%, was passed."], "members": [{"member": "q = +2", "note": "[Fe(OH)(H₂O)₅]²⁺ + H⁺ + e⁻ ⇌ [Fe(H₂O)₆]²⁺.", "ωB97M-V": 1.13, "PBE0-D3(BJ)": 0.94, "r²SCAN-D4": 0.34}, {"member": "q = +1", "note": "[Fe(OH)₂(H₂O)₄]⁺ + H⁺ + e⁻ ⇌ [Fe(OH)(H₂O)₅]⁺.", "ωB97M-V": 0.93, "PBE0-D3(BJ)": 0.78, "r²SCAN-D4": 0.18}, {"member": "q = 0", "note": "[Fe(OH)₃(H₂O)₃] + H⁺ + e⁻ ⇌ [Fe(OH)₂(H₂O)₄].", "ωB97M-V": 0.74, "PBE0-D3(BJ)": 0.62, "r²SCAN-D4": 0.03}, {"member": "q = −1", "note": "[Fe(OH)₄]⁻ + H⁺ + e⁻ ⇌ [Fe(OH)₃(H₂O)]⁻.", "ωB97M-V": 0.4, "PBE0-D3(BJ)": 0.27, "r²SCAN-D4": -0.27}], "agreement": {"margin": 0.05, "all methods": {"on_each_member's_sign": {"agree": 2, "disagree": 1, "too_close_to_tell": 1}, "on_each_pair's_order": {"agree": 6, "disagree": 0}}, "PBE0-D3(BJ) against ωB97M-V": {"on_each_member's_sign": {"agree": 4, "disagree": 0}, "on_each_pair's_order": {"agree": 6, "disagree": 0}, "mean_difference": -0.147, "mean_absolute_difference_as_percent_of_the_mean_size": 18.4, "mean_absolute_difference_in_changes_between_members_as_percent_of_their_mean_size": 9.7}, "r²SCAN-D4 against ωB97M-V": {"on_each_member's_sign": {"agree": 2, "disagree": 1, "too_close_to_tell": 1}, "on_each_pair's_order": {"agree": 6, "disagree": 0}, "mean_difference": -0.73, "mean_absolute_difference_as_percent_of_the_mean_size": 91.2, "mean_absolute_difference_in_changes_between_members_as_percent_of_their_mean_size": 16.8}}}, {"quantity": "standard potential against the hydrogen electrode, in V, with no outer waters", "methods_and_checks": ["Single points in def2-TZVPD and SMD water, with any CCSD(T) in a local approximation (DLPNO) and near its basis limit, on B3LYP-D4's structures and vibrations of the lowest forms that a learned potential proposed, at 25 °C. Each species' form was chosen by ωB97M-V, allowing for outer waters, and so needn't be its lowest without them, or in another method. Against 76 potentials that were measured, or follow from measured constants, ωB97M-V's values with no outer waters were 0.47 V off on average (83% of their mean size), with a mean error of +0.43. The other methods' average misses were: PBE0-D3(BJ) 0.36, r²SCAN-D4 0.27, LC-ωPBE-D3(BJ) 0.44, CCSD(T) 0.29 (on 12). Between like-charged cases that differ only in the ion or the ligand, the 104 changes were off by 29% of their measured mean size, and 99% of the 83 of 0.2 V or more had the right sign. Within one oxidation state, the 46 changes were off by 18% of their measured mean size, and 100% of the 35 of 0.2 V or more had the right sign. The check of ωB97M-V, whose marks were 0.3 V, 50% and 85%, was missed."], "members": [{"member": "q = +2", "note": "[Fe(OH)(H₂O)₅]²⁺ + H⁺ + e⁻ ⇌ [Fe(H₂O)₆]²⁺.", "ωB97M-V": 1.44, "PBE0-D3(BJ)": 1.29, "r²SCAN-D4": 0.69, "LC-ωPBE-D3(BJ)": 1.55}, {"member": "q = +1", "note": "[Fe(OH)₂(H₂O)₄]⁺ + H⁺ + e⁻ ⇌ [Fe(OH)(H₂O)₅]⁺.", "ωB97M-V": 1.05, "PBE0-D3(BJ)": 0.88, "r²SCAN-D4": 0.28, "LC-ωPBE-D3(BJ)": 1.14}, {"member": "q = 0", "note": "[Fe(OH)₃(H₂O)₃] + H⁺ + e⁻ ⇌ [Fe(OH)₂(H₂O)₃] + H₂O.", "ωB97M-V": 0.8, "PBE0-D3(BJ)": 0.66, "r²SCAN-D4": 0.06, "LC-ωPBE-D3(BJ)": 0.95}, {"member": "q = −1", "note": "[Fe(OH)₄]⁻ + H⁺ + e⁻ ⇌ [Fe(OH)₃(H₂O)]⁻.", "ωB97M-V": 0.1, "PBE0-D3(BJ)": -0.09, "r²SCAN-D4": -0.61, "LC-ωPBE-D3(BJ)": 0.18}], "agreement": {"margin": 0.05, "all methods": {"on_each_member's_sign": {"agree": 3, "disagree": 1}, "on_each_pair's_order": {"agree": 6, "disagree": 0}}, "PBE0-D3(BJ) against ωB97M-V": {"on_each_member's_sign": {"agree": 3, "disagree": 1}, "on_each_pair's_order": {"agree": 6, "disagree": 0}, "mean_difference": -0.162, "mean_absolute_difference_as_percent_of_the_mean_size": 19.2, "mean_absolute_difference_in_changes_between_members_as_percent_of_their_mean_size": 4.0}, "r²SCAN-D4 against ωB97M-V": {"on_each_member's_sign": {"agree": 3, "disagree": 1}, "on_each_pair's_order": {"agree": 6, "disagree": 0}, "mean_difference": -0.742, "mean_absolute_difference_as_percent_of_the_mean_size": 87.6, "mean_absolute_difference_in_changes_between_members_as_percent_of_their_mean_size": 4.4}, "LC-ωPBE-D3(BJ) against ωB97M-V": {"on_each_member's_sign": {"agree": 4, "disagree": 0}, "on_each_pair's_order": {"agree": 6, "disagree": 0}, "mean_difference": 0.107, "mean_absolute_difference_as_percent_of_the_mean_size": 12.7, "mean_absolute_difference_in_changes_between_members_as_percent_of_their_mean_size": 5.4}}}]}